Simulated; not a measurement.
{"formula": "CaLaPTe", "space_group": "R3m", "property": "effective masses", "method": {"name": "r²SCAN+rVV10 without spin–orbit coupling or phonons, as the bare bands' conductivity masses, averaged over each edge's carriers at 300 K", "program": "The DFT code and BoltzTraP2 26.3.1", "known_error": "In our tests against HSE06 with spin–orbit coupling, r²SCAN's mean masses were 8% off for the electrons of 12 semiconductors and 13% off for the holes of nine, which were mostly too light."}, "notes": ["A carrier's mass is the harmonic mean over directions.", "The distance to the next band is the least at one k-point, among the states within 0.1 eV of the edge.", "Spin–orbit coupling on its heavy atoms can change the masses markedly.", "Spin–orbit coupling splits a degenerate valence top, and can make the holes' density-of-states mass lighter.", "Coordinates of k are in the reciprocal axes of the conventional cell.", "The remaining notes are on the crystal's structure and ground state.", "Without spin–orbit coupling, a narrow gap in r²SCAN+rVV10 of a compound of Sb, Te, Hg or Tl can be too wide as well as too narrow.", "With spin–orbit coupling a gap in r²SCAN+rVV10 is usually too narrow, so it needn't be nearer the real one than the gap without."], "structure": {"cell": {"a": 4.367, "c": 21.616}, "sites": [["Ca", "3a", 0, 0, 0], ["La", "3a", 0, 0, 0.4789], ["P", "3a", 0, 0, 0.7426], ["Te", "3a", 0, 0, 0.2436]], "relaxed_in": "r²SCAN+rVV10", "starting_structure": "a calculated one from the Alexandria database"}, "values": {"electron_mass_mₑ": 0.41, "electron_masses_by_direction_mₑ": {"in the ab plane": 0.4, "along c": 0.41}, "electron_density_of_states_mass_mₑ": 1.1, "effective_density_of_conduction_states_at_300_K_per_cm3": 2.9e+19, "conduction_bottom_at": "zone-boundary point k = (0, 0.5, 1)", "distance_to_the_next_conduction_band_eV": 1.72, "hole_mass_mₑ": 0.58, "hole_masses_by_direction_mₑ": {"in the ab plane": 0.55, "along c": 0.66}, "hole_density_of_states_mass_mₑ": 0.87, "effective_density_of_valence_states_at_300_K_per_cm3": 2e+19, "valence_top_at": "Γ", "distance_to_the_next_valence_band_eV": 0.0}, "ground_state": {"method": "r²SCAN+rVV10", "program": "dft", "energy_above_hull_meV_per_atom": 57, "magnetic_order": "none"}, "notes_on_the_results": {"notes": ["Two bands meet at the valence top, to within 5 meV."]}, "run_times": {"this_property": ["r²SCAN+rVV10 single point with band energies, 6 runs (4 atoms, 108 k-points): from 7 s (bands at 257 k-points) to 9 s (bands at 320 k-points) on 4 vCPUs (AMD EPYC), summing to 49 s.", "BoltzTraP2, band interpolation and Boltzmann transport (4 atoms, 4 bands, 733 irreducible k-points): 37 s on 4 vCPUs (AMD EPYC).", "Together these used 5.7 vCPU-minutes."]}}